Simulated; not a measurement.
{"formula": "CuMg2AlSe4", "space_group": "I-42m", "property": "doping limits", "method": {"name": "r²SCAN supercells of the charged native defects, at one k-point, corrected for their size, and set against HSE06's band edges", "program": "VASP 6.6.1, with our DFT code for the band edges and the permittivity, and pydefect 0.10.1 for the correction", "known_error": "Where two crystals' limits differed by 0.75 eV or more, the one with the lower value had reached the higher measured carrier density in 26 of 26 p-type pairs, mostly against three oxides, and 36 of 47 n-type ones, and in wide gaps the limits can be too hopeful by 0.7 eV or more."}, "notes": ["The limits are from vacancies of Cu, Mg, Al and Se; interstitial Cu, Mg, Al and Se; the antisites Se on Cu, Se on Mg, Se on Al, Cu on Se, Mg on Se, Mg on Cu, Al on Se, Al on Cu, Al on Mg, Cu on Mg, Cu on Al and Mg on Al. Net charges are in brackets, with any spin. With its electrons paired, each is taken at its usual charges, or, if it has none, at growing charges of both signs, up to one that is too great for it, and beyond 4 only as far as its ions' full charges lead. Unpaired electrons are tried where one of those states has a level for them. A listed state needn't be the defect's stable one anywhere in the gap, and at a high charge may include carriers that the host traps beside it. The supercell has 48 atoms, and its images lie 10.8 Å apart. There, at one mean-value k-point, away from Γ, VASP relaxed 84 defect structures with PBEsol, and then, with r²SCAN, each defect's best at each charge that it held. A relaxation stops, often at its first step in the second functional, once it is predicted to gain under 4 meV more in the first or 8 meV in the second, and that gain is counted. One that runs out of steps may have up to 50 meV left. The size correction (after Kumagai and Oba) uses a static permittivity of 7.5 to 7.7 by axis.", "A limit is the Fermi level at which the first of these native defects costs nothing, and says nothing of whether a dopant dissolves or is shallow.", "The remaining notes are on the crystal's structure and ground state.", "r²SCAN puts Cu's and Ag's filled d levels too high, so such a compound's gap is typically 0.6 to 1.1 eV too narrow, and can close."], "structure": {"cell": {"a": 5.767, "c": 11.493}, "sites": [["Cu", "2a", 0, 0, 0], ["Mg", "4d", 0, 0.5, 0.25], ["Al", "2b", 0, 0, 0.5], ["Se", "8i", 0.2457, 0.2457, 0.3844]], "relaxed_in": "r²SCAN", "starting_structure": "a calculated one from the Alexandria database"}, "values": {"host_band_gap_eV": 2.72, "p_type_limit_above_valence_band_eV": 0.68, "n_type_limit_below_conduction_band_eV": 1.03, "growth_for_these_limits": "the best for each doping"}, "ground_state": {"method": "r²SCAN", "program": "our DFT code", "energy_above_hull_meV_per_atom": 18, "magnetic_order": "none"}, "notes_on_the_results": {"notes": ["Aligned by the mean electrostatic potential, HSE06's valence-band top lies 0.74 eV below r²SCAN's, and its conduction-band bottom 0.04 eV above r²SCAN's, whose gap is 1.94 eV with the supercell's settings. HSE06 can make a gap this wide too narrow, and both limits too hopeful. In our tests the limits were up to 0.7 eV too hopeful in main-group oxides and nitrides, and the gaps fell shortest in salts, while those of titanates and a tantalate were about right. The chemical potentials are bounded by the crystal's competing phases, calculated in our DFT code with r²SCAN at 0 K. Any lower form of its own formula is ignored. These energies put the crystal 18 meV per atom above its competing phases of other formulas, which is within the functional's error, so it is taken as level with them, which narrows the chemical potentials' range or fixes them.", "p-type limit: 0.68 eV, counted from the valence-band top into the gap. With the Fermi level there, Mg on Cu (+) costs nothing. This is with chemical potentials, counted from the elements at 0 K, of −0.37 eV for Cu, −2.89 eV for Mg, −2.53 eV for Al and −0.06 eV for Se, in equilibrium with solid MgSe from the Materials Project, solid CuAlSe₂ from the Materials Project, solid Cu₂AlSe₃ from OQMD and solid MgAl₂Se₄ (structure by analogy). The limit depends on how stable solid Cu₂AlSe₃ really is, for which only a predicted structure was used.", "In that growth, with the Fermi level at the valence-band top, the formation energies, in the order in which the donors would pin it, are −0.68 eV for Mg on Cu (+), −0.60 eV for Al on Mg (+), −0.31 eV for Al on Cu (2+), 0.33 eV for interstitial Cu (+), 0.83 eV for Se on Mg (2+), 0.96 eV for interstitial Mg (2+), 1.72 eV for interstitial Al (3+), 0.81 eV for Se on Cu (+), 0.91 eV for Se on Mg (+, spin 1/2), 1.83 eV for the Se vacancy (2+), 0.96 eV for Se on Al (+), 3.04 eV for Cu on Se (3+), 4.23 eV for Mg on Se (4+), 2.86 eV for interstitial Al (2+, spin 1/2), 4.88 eV for Mg on Se (3+, spin 1/2), 4.92 eV for Al on Se (3+), 1.68 eV for Al on Cu (+, spin 1/2), 4.14 eV for Cu on Se (2+, spin 1/2), 4.38 eV for Mg on Se (2+), 5.45 eV for Al on Se (2+, spin 1/2), 3.32 eV for Cu on Se (+), 3.41 eV for the Se vacancy (+, spin 1/2), 3.61 eV for interstitial Mg (+, spin 1/2), 6.05 eV for Mg on Se (+, spin 1/2) and 6.21 eV for Al on Se (+). Where a defect costs more at a greater charge, by these energies it never takes that charge with the Fermi level in the gap. Mg on Cu (+) has 4 Se at 2.56 Å, where Cu had 4 Se at 2.46 Å.", "n-type limit: 1.03 eV, counted from the conduction-band bottom into the gap. With the Fermi level there, the Cu vacancy (−) and Cu on Mg (−) cost nothing. This is with chemical potentials, counted from the elements at 0 K, of 0.00 eV for Cu, −2.29 eV for Mg, −1.70 eV for Al and −0.65 eV for Se, in equilibrium with elemental Cu, solid MgSe from the Materials Project and solid CuAlSe₂ from the Materials Project.", "In that growth, with the Fermi level at the conduction-band bottom, the formation energies, in the order in which the acceptors would pin it, are −1.03 eV for the Cu vacancy (−), −1.03 eV for Cu on Mg (−), −0.92 eV for Mg on Al (−), −1.15 eV for the Mg vacancy (2−), −1.01 eV for Cu on Al (2−), −0.24 eV for Cu on Al (−, spin 1/2), −0.16 eV for the Al vacancy (3−), 0.10 eV for the Mg vacancy (−, spin 1/2), 0.35 eV for the Al vacancy (2−, spin 1/2), 0.70 eV for Se on Mg (2−), 1.37 eV for interstitial Se (2−), 3.39 eV for the Se vacancy (2−), 1.78 eV for Se on Mg (−, spin 1/2), 5.50 eV for Cu on Se (3−), 1.88 eV for interstitial Se (−, spin 1/2), 4.25 eV for Cu on Se (2−, spin 1/2), 9.73 eV for Mg on Se (4−), 7.39 eV for Al on Se (3−), 8.59 eV for Mg on Se (3−, spin 1/2), 6.11 eV for Al on Se (2−, spin 1/2), 3.23 eV for the Se vacancy (−, spin 1/2), 3.48 eV for Cu on Se (−), 7.30 eV for Mg on Se (2−), 5.69 eV for Al on Se (−) and 6.61 eV for Mg on Se (−, spin 1/2). Where a defect costs more at a greater charge, by these energies it never takes that charge with the Fermi level in the gap. For Se on Mg (4−) there is only a rough estimate from PBEsol, by which it would pin the Fermi level later. Around the Cu vacancy (−), its 4 nearest Se (at first 2.46 Å away) move by under 0.05 Å on average.", "Se on Cu (3+), Se on Cu (2+), Se on Mg (4+), Se on Mg (3+), Se on Al (3+), Se on Al (2+), Al on Se (5+) and Al on Se (4+) are left out, since each doesn't hold that charge here, and takes electrons from the valence band or from distant atoms. Whether a defect holds a charge was tested only in PBEsol or r²SCAN, so a state that is left out might be held with the Fermi level between r²SCAN's band edge and HSE06's. The p-type limit lies beyond r²SCAN's own band edge, so such a state could pin the Fermi level sooner. A hole or an electron in a wide orbital that is made of a band's own states is taken to move with that band's edge from r²SCAN to HSE06. The formation energies above include that change, which is 0.04 eV for interstitial Mg (+, spin 1/2)."]}, "run_times": {"this_property": ["Our DFT code, r²SCAN single point (8 atoms, 75 k-points): 10 s on 4 vCPUs (AMD EPYC).", "Our DFT code, HSE06 single point with band energies (8 atoms, 75 k-points, bands at 2 k-points): 40 s on 16 vCPUs (AMD EPYC).", "Our DFT code, r²SCAN single point with band energies (8 atoms, 5×5×5 k-mesh, bands at 4 k-points): 11 s on 4 vCPUs (AMD EPYC).", "Our DFT code, r²SCAN DFPT Γ-point phonons, permittivity and Born charges with their ground state (8 atoms, 75 k-points, further k-points of its own for the field's response): 34 s on 16 vCPUs (AMD EPYC).", "pydefect, finite-size charge corrections, 135 runs: 2 to 3 s each on 4 vCPUs (AMD EPYC), summing to 5.9 min.", "Its runs, timed or not, include those on the perfect crystal, and any on an element, but not those behind its hull of competing phases."]}}